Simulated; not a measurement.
{"formula": "La(SeO3)F", "space_group": "P2_1/m", "property": "effective masses", "method": {"name": "r²SCAN without spin–orbit coupling or phonons, as the bare bands' conductivity masses, averaged over each edge's carriers at 300 K", "program": "The DFT code and BoltzTraP2 26.3.1", "known_error": "In our tests against HSE06 with spin–orbit coupling, r²SCAN's mean masses were 8% off for the electrons of 12 semiconductors and 13% off for the holes of nine, which were mostly too light."}, "notes": ["A carrier's mass is the harmonic mean over directions.", "The distance to the next band is the least at one k-point, among the states within 0.1 eV of the edge.", "Coordinates of k are in the reciprocal axes of the conventional cell.", "The remaining notes are on the crystal's structure and ground state.", "The gap in r²SCAN is typically 20 to 30% too narrow, by our tests."], "caution": "The crystal's structure or ground state is in some doubt; see the notes after the results.", "structure": {"cell": {"a": 4.693, "b": 7.404, "c": 6.8, "beta": 98.19}, "sites": [["La", "2e", 0.0505, 0.25, 0.146], ["Se", "2e", 0.8122, 0.25, 0.6496], ["O", "2e", 0.068, 0.25, 0.5017], ["O", "4f", 0.0816, 0.5791, 0.1847], ["F", "2e", 0.5515, 0.25, 0.1597]], "relaxed_in": "r²SCAN", "starting_structure": "a guess, made by putting other elements into another crystal's structure, and relaxing or resizing it with learned potentials"}, "values": {"electron_mass_mₑ": 2.9, "electron_masses_by_direction_mₑ": {"at 15° from the normal to the bc plane": 2.1, "along b": 2.8, "at 15° from c": 5.2}, "electron_density_of_states_mass_mₑ": 3.4, "effective_density_of_conduction_states_at_300_K_per_cm3": 1.6e+20, "conduction_bottom_at": "zone-boundary point k = (0.5, 0, −0.5)", "distance_to_the_next_conduction_band_eV": 0.03, "hole_mass_mₑ": 2.3, "hole_masses_by_direction_mₑ": {"along a": 1.1, "normal to the ab plane": 3.8, "along b": 8.6}, "hole_density_of_states_mass_mₑ": 3.3, "effective_density_of_valence_states_at_300_K_per_cm3": 1.5e+20, "valence_top_at": "zone-boundary point k = (0.5, 0, 0)", "distance_to_the_next_valence_band_eV": 0.0}, "ground_state": {"method": "r²SCAN", "program": "dft", "energy_above_hull_meV_per_atom": 57, "magnetic_order": "none"}, "notes_on_the_results": {"notes": ["The remaining notes are on the crystal's structure and ground state.", "Another structure of this formula, one from the Materials Project in space group P2_1/c, lies 53 meV per atom below the crystal."]}, "run_times": {"this_property": ["r²SCAN single point with band energies, 5 runs (12 atoms, 45 k-points): from 5 s (bands at 72 k-points) to 16 s (bands at 320 k-points) on 16 vCPUs (AMD EPYC), summing to 57 s.", "r²SCAN single point with band energies (12 atoms, 45 k-points, bands at 51 k-points): 13 s on 4 vCPUs (AMD EPYC).", "BoltzTraP2, band interpolation and Boltzmann transport (12 atoms, 4 bands, 622 irreducible k-points): 23 s on 4 vCPUs (AMD EPYC).", "Together these used 18 vCPU-minutes."]}}